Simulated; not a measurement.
{"formula": "Sr2YMn2AlO7", "space_group": "Ima2", "property": "orbital make-up of the electronic states", "method": {"name": "r²SCAN+U (U = 1.7 eV on Mn), with Löwdin's projections of the states", "program": "our DFT code", "known_error": "In our tests on eleven compounds of Cr to Ni, VASP's U, which acts on other orbitals than our DFT code's, gave the d states 1 to 9 points more of the valence edge, in one made the lowest empty state another band's, and moved the d states' centre up by up to 0.4 eV and the anion's p down by up to 0.6 in the five where those were compared, while another choice of orbitals often changes a share by 10 to 60% of itself."}, "notes": ["Our DFT code projects the states on free atoms' orbitals, made orthogonal by Löwdin's method, and our own script averages over energy, so counts and shares are approximate.", "A shell's centre is the mean energy of the middle 80% of its filled states, over all its element's atoms, and its marks are the means around their 10% and 90% points. Its count includes its share of the bonds, so a formally empty shell has one too.", "What a shell has below the lowest energy that is counted, as in the 2s bands of N, O and F, is left out, so its count can be short.", "Energies are from the valence-band top, and states are counted down to −12 eV. A shell may have gaps between its marks, so its centre is a mean and needn't be a level. Weight in a distant band can pull a mark far out, and the centre too.", "The U lowers the filled states of the shell that it acts on and raises the empty ones, so these figures depend on its size.", "The shares of the highest filled and the lowest empty state are means over any states that are degenerate with them. Those within 0.3 eV can differ, since a flatter band nearby can outweigh that state.", "The empty d shell of Sr is projected on for the shares, and not for the counts.", "The d shells of Sr and Y are wide enough to take in part of the neighbours' states, so their weight in the filled states can be too high.", "The remaining notes are on the crystal's structure and ground state.", "In our tests on oxides of divalent Mn or Ni, the gap in r²SCAN with a U was mostly too narrow, by up to 1.8 eV.", "r²SCAN+U can choose the wrong magnetic order, or give one to a crystal that really has none."], "caution": "Some of these results are doubtful; see the notes after them.", "values": {"filled_shells": {"Y 4d": {"electrons_per_atom": 1.3, "centre_eV": -4.21, "lower_mark_eV": -5.7, "upper_mark_eV": -2.3}, "Mn 3d": {"electrons_per_atom": 5.2, "centre_eV": -3.19, "lower_mark_eV": -5.4, "upper_mark_eV": -0.9}, "Al 3p": {"electrons_per_atom": 0.7, "centre_eV": -5.57, "lower_mark_eV": -7.0, "upper_mark_eV": -3.7}, "O 2p": {"electrons_per_atom": 5.2, "centre_eV": -4.15, "lower_mark_eV": -5.9, "upper_mark_eV": -2.3}}, "shares_within_0.3_eV_of_the_valence_band_top_percent": {"Mn 3d": 54, "O 2p": 38, "Y 4d": 2, "the rest": 6}, "shares_within_0.3_eV_of_the_conduction_band_bottom_percent": {"Mn 3d": 10, "Y 4d": 8, "O 2p": 6, "Sr 4d": 4, "Al 3p": 2, "the rest": 70}, "shares_of_the_highest_filled_state_percent": {"Mn 3d": 52, "O 2p": 43, "Y 4d": 1, "the rest": 4}, "shares_of_the_lowest_empty_state_percent": {"Mn 3d": 7, "O 2p": 4, "Y 4d": 3, "Sr 4d": 2, "the rest": 83}}, "structure": {"cell": {"a": 21.863, "b": 5.818, "c": 5.625}, "sites": [["Sr", "8c", 0.1553, 0.0245, 0], ["Y", "4a", 0, 0, -0.0101], ["Mn", "8c", 0.0827, 0.502, 0.002], ["Al", "4b", 0.25, 0.5773, 0.9764], ["O", "4b", 0.25, 0.6821, 0.6758], ["O", "8c", 0.0634, 0.2081, 0.2146], ["O", "8c", 0.0729, 0.7006, 0.3021], ["O", "8c", 0.1805, 0.064, 0.5177]], "relaxed_in": "r²SCAN+U (U = 1.7 eV on Mn)", "starting_structure": "a calculated one from the Materials Project"}, "ground_state": {"method": "r²SCAN+U", "program": "our DFT code", "energy_above_hull_meV_per_atom": 49, "magnetic_order": "antiferromagnetic"}, "notes_on_the_results": {"notes": ["The rest of the states lies in shells that aren't named, such as most elements' outer s, or in no orbital, as between the atoms. At the conduction-band bottom it is so large that the named shells are a poor description. Most metals' empty p shells aren't projected on, so their neighbours' counts and shares take in part of that weight."]}, "run_times": {"this_property": ["Our DFT code, r²SCAN+U single point with density of states, 2 runs (52 atoms, 75 k-points, 300-point k-mesh for the density of states, spin-polarised): 13 min each on 16 vCPUs (AMD EPYC).", "Of these, the runs added for the analysis of the shells (methods run: r²SCAN+U) used 3.5 vCPU-hours.", "Of these, the runs added for the analysis of the band edges (methods run: r²SCAN+U) used 3.4 vCPU-hours.", "A calculation may also rest on runs that weren't added for it."]}}